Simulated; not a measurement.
{"formula": "AgHg2GaS4", "space_group": "I-42m", "property": "point defect", "of": {"defect": "Sr on Ag's site"}, "method": {"name": "HSE06 supercell at one k-point, with the atoms held where r²SCAN left them after a search in PBEsol, and corrected for its size", "program": "VASP 6.6.1, with our DFT code for the band gap and the permittivities, and pydefect 0.10.1 for the correction", "known_error": "Twenty donors' levels were 0.13 eV from measured ones on average, but the eight deeper than 0.1 eV were 0.3 off and the worst 1.2."}, "notes": ["Only the nearest neighbours are listed, so longer bonds may be left out.", "A shallow level's depth isn't the hybrid's own, since the model takes its mass and permittivity from the study in r²SCAN.", "The remaining notes are on the crystal's structure and ground state.", "r²SCAN puts Cu's and Ag's filled d levels too high, so such a compound's gap is typically 0.6 to 1.1 eV too narrow, and can close."], "caution": "Some of these results are doubtful; see the notes after them.", "values": {"host_band_gap_eV": 1.19, "stable_charges": [1, 0], "transition_levels": [{"charges": "+1/0", "above_valence_band_eV": 1.19, "below_conduction_band_eV": 0.0, "kind": "shallow donor"}]}, "structure": {"cell": {"a": 5.841, "c": 11.124}, "sites": [["Ag", "2a", 0, 0, 0], ["Hg", "4d", 0, 0.5, 0.25], ["Ga", "2b", 0, 0, 0.5], ["S", "8i", 0.2304, 0.2304, 0.3856]], "relaxed_in": "r²SCAN", "starting_structure": "a calculated one, made by putting other elements into a structure from the Materials Project or the Crystallography Open Database and relaxing it with the learned potential PET-OMat"}, "ground_state": {"method": "r²SCAN", "program": "our DFT code", "energy_above_hull_meV_per_atom": 18, "magnetic_order": "none"}, "notes_on_the_results": {"notes": ["Charges from +1 to −1 were calculated, in a supercell of 48 atoms whose images lie 10.8 Å apart. There, at one mean-value k-point, away from Γ, VASP relaxed ten defect structures with PBEsol, and then, with r²SCAN, the best at each charge that the defect held. A relaxation stops, often at its first step in the second functional, once it is predicted to gain under 4 meV more in the first or 8 meV in the second, and that gain is counted. One that runs out of steps may have up to 50 meV left. The size correction (after Kumagai and Oba) uses a static permittivity of 13.5 to 19.1 by axis, from our DFT code's perturbation theory with r²SCAN. That functional gives this crystal a direct gap of only 0.53 eV, so the permittivity is a rough one, from a coarse k-mesh that avoids the points of high symmetry.", "VASP then ran HSE06 on two of the defect's structures and on the perfect cell, with the atoms held. Those are the states that were stable in r²SCAN or might become so, and the hybrid hasn't tested any other charge. The valence-band top is the perfect cell's highest level, moved by r²SCAN's step from its k-point to the true top, and the gap of 1.2 eV is HSE06's by our DFT code. These values leave out spin–orbit coupling, which hardly changes the ground state's gap.", "As the Fermi level rises through the gap, the defect's charge goes from +1 to 0. (+1/0) is shallow: no deeper state of its electron was found, and a hydrogen-like model with a calculated band mass of 0.11 free-electron masses binds it by under 0.01 eV. No negative state was found to be stable in the gap.", "Counting from the valence-band top, the study from r²SCAN's energies, in the same gap, has (+1/0) shallow, under 0.01 eV from the conduction-band bottom by a hydrogen-like model.", "At a charge of +1, it has 4 S at 2.81 Å, where Ag had 4 S at 2.56 Å.", "In HSE06 some of the charge is in a band at a charge of 0, so that state is left out.", "At a charge of −1 the extra electrons spread widely from each of the search's usual starting structures that settled in PBEsol, whose conduction band lies too low. So four distorted starting structures were relaxed again at a k-point where that band lies 0.64 eV higher. The lowest structure that kept those electrons localised wasn't the best at that charge back at the usual k-point. A DX centre isn't ruled out.", "These further numbers aren't settled. A state at a charge of 0 isn't counted, since some of the charge is in a band. If it is counted, then by HSE06's own states, at +1 and 0, (+1/0) lies 0.91 eV inside the conduction band. The energy of so spread an electron depends on the cell. At its one k-point, the perfect crystal's lowest empty level lies 1.10 eV above the conduction-band bottom, and the electron gains up to 0.11 eV by exchange with itself."]}, "run_times": {"this_property": ["Our DFT code, HSE06 single point with band energies (8 atoms, 75 k-points, bands at 1 k-point): 32 s on 16 vCPUs (AMD EPYC).", "Our DFT code, r²SCAN single point with band energies (8 atoms, 5×5×5 k-mesh, bands at 4 k-points): 8 s on 4 vCPUs (AMD EPYC).", "Our DFT code, r²SCAN DFPT permittivity and Born charges with their ground state (8 atoms, 75 k-points): 8.0 min on 4 vCPUs (AMD EPYC).", "Our DFT code, r²SCAN DFPT Γ-point phonons with their ground state (8 atoms, 75 k-points): 7.8 min on 16 vCPUs (AMD EPYC).", "pydefect, finite-size charge corrections, 11 runs: 2 s each on 4 vCPUs, summing to 22 s.", "Its runs, timed or not, include those on the perfect crystal, and the semilocal search for the defect's structures."]}}